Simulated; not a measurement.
{"formula": "In2GeTe", "space_group": "I-42d", "property": "Seebeck coefficient against doping and temperature", "of": {"carriers": "holes"}, "method": {"name": "Boltzmann equation at a constant relaxation time, on r²SCAN's bands with spin–orbit coupling and without rVV10", "program": "The DFT code and BoltzTraP2 26.3.1", "known_error": "In our tests on six undoped semimetals at 300 K, it had the wrong sign in four, and missed the measured coefficients by 9 to 177 μV/K. In later tests with the DFT code on ScAs and WSi₂, whose bands overlap by over 1 eV, it had the right signs, and missed their small coefficients by up to 7 μV/K. In our tests on 18 doped crystals with gaps under 1 eV in r²SCAN, it missed 76 measured coefficients by 24 μV/K in the median, and nine in ten by under 100."}, "notes": ["BoltzTraP2 interpolated the bands from 122 k-points that symmetry leaves distinct, and misses further points near the edges by about 3 meV.", "The undoped values hang on the gap, and the coefficient above all on the assumption that electrons and holes have the same relaxation time. At 300 K they hold only for a perfect crystal, since a real one's defects can outnumber so few carriers.", "Each mass is that of one parabolic band with as many holes and the same conductivity or Seebeck coefficient. Those are of the holes alone, and count the undoped crystal's own among them.", "The values without an axis are for grains of all orientations side by side.", "While one sign of carrier conducts, the coefficient depends on how the relaxation time changes with energy, and not on its length. The second set of values has scattering in proportion to the density of states, which in doped crystals missed measurements by more, nearly always falling short, and sometimes had the wrong sign.", "Doping only moves the Fermi level in the static crystal's bands, which is crude at 10²¹ per cm³. Phonon drag and polarons are left out, and whether the crystal can be so doped or so heated isn't calculated.", "The remaining notes are on the crystal's structure and ground state.", "The ground state's two gaps alone don't show whether spin–orbit coupling has inverted the bands.", "With spin–orbit coupling a gap in r²SCAN+rVV10 is usually too narrow, unless the bands are inverted, so it needn't be nearer the real one than the gap without."], "caution": "Some of these results are doubtful; see the notes after them.", "values": {"net_doping_per_cm3": [1e+18, 1e+19, 1e+20, 1e+21], "seebeck_coefficient_microvolt_per_K": {"300 K": [317, 225, 102, 37], "600 K": [-48, 280, 180, 71], "900 K": [-70, 134, 233, 101]}, "seebeck_coefficient_with_scattering_by_density_of_states_microvolt_per_K": {"300 K": [-263, 21, 47, 6], "600 K": [-99, -200, -1, 17], "900 K": [-56, -110, -147, 22]}, "seebeck_coefficient_by_axis_microvolt_per_K": {"a": {"300 K": [309, 223, 102, 35], "600 K": [-51, 277, 180, 68], "900 K": [-71, 129, 230, 95]}, "c": {"300 K": [335, 228, 100, 40], "600 K": [-41, 286, 181, 79], "900 K": [-68, 146, 239, 111]}}, "conductivity_over_relaxation_time_1e18_per_ohm_m_s": {"300 K": [0.081, 0.65, 5.5, 45], "600 K": [0.4, 0.64, 5.3, 43], "900 K": [1.2, 1.0, 5.0, 41]}, "conductivity_over_relaxation_time_by_axis_1e18_per_ohm_m_s": {"a": {"300 K": [0.086, 0.66, 5.7, 45], "600 K": [0.43, 0.66, 5.5, 44], "900 K": [1.2, 1.0, 5.2, 41]}, "c": {"300 K": [0.072, 0.61, 5.2, 44], "600 K": [0.35, 0.59, 5.0, 43], "900 K": [1.0, 0.92, 4.8, 42]}}, "undoped_seebeck_coefficient_microvolt_per_K": {"300 K": -165, "600 K": -106, "900 K": -86}, "undoped_seebeck_coefficient_with_scattering_by_density_of_states_microvolt_per_K": {"300 K": -153, "600 K": -69, "900 K": -49}, "undoped_seebeck_coefficient_by_axis_microvolt_per_K": {"a": {"300 K": -166, "600 K": -106, "900 K": -87}, "c": {"300 K": -162, "600 K": -106, "900 K": -85}}, "undoped_conductivity_over_relaxation_time_1e18_per_ohm_m_s": {"300 K": 0.085, "600 K": 0.53, "900 K": 1.3}, "undoped_conductivity_over_relaxation_time_by_axis_1e18_per_ohm_m_s": {"a": {"300 K": 0.091, "600 K": 0.57, "900 K": 1.3}, "c": {"300 K": 0.072, "600 K": 0.46, "900 K": 1.1}}, "undoped_carriers_of_each_sign_per_cm3": {"300 K": 6.8e+16, "600 K": 7.3e+17, "900 K": 2.5e+18}, "fermi_level_below_the_valence_band_top_eV": {"300 K": [-0.04, 0.03, 0.14, 0.39], "600 K": [-0.14, -0.04, 0.11, 0.38], "900 K": [-0.23, -0.13, 0.06, 0.36]}, "conductivity_mass_in_electron_masses": {"300 K": [0.38, 0.44, 0.51, 0.63], "600 K": [0.49, 0.5, 0.53, 0.65], "900 K": [0.54, 0.54, 0.57, 0.68]}, "seebeck_mass_in_electron_masses": {"300 K": [0.45, 0.55, 0.79, 1.2], "600 K": [0.73, 0.75, 0.87, 1.2], "900 K": [0.89, 0.9, 0.96, 1.2]}, "highest_power_factor_over_relaxation_time_1e10_W_per_m_K2_s": {"300 K": 6.2, "600 K": 22, "900 K": 42}, "doping_at_that_power_factor_per_cm3": {"300 K": 4e+20, "600 K": 7e+20, "900 K": 7e+20}, "seebeck_coefficient_at_that_power_factor_microvolt_per_K": {"300 K": 54, "600 K": 83, "900 K": 116}, "with_a_coefficient_of_at_least_100_microvolt_per_K": {"highest_power_factor_over_relaxation_time_1e10_W_per_m_K2_s": {"300 K": 5.7, "600 K": 22}, "doping_at_that_power_factor_per_cm3": {"300 K": 1e+20, "600 K": 4e+20}, "seebeck_coefficient_at_that_power_factor_microvolt_per_K": {"300 K": 102, "600 K": 101}}, "gap_of_these_bands_eV": 0.1}, "structure": {"cell": {"a": 6.358, "c": 12.747}, "sites": [["In", "8d", 0.206, 0.25, 0.125], ["Ge", "4a", 0, 0, 0], ["Te", "4b", 0, 0, 0.5]], "relaxed_in": "r²SCAN+rVV10", "starting_structure": "a calculated one from the Alexandria database"}, "ground_state": {"method": "r²SCAN+rVV10", "program": "dft", "energy_above_hull_meV_per_atom": 6, "magnetic_order": "none"}, "notes_on_the_results": {"notes": ["The undoped crystal's own electrons and holes change the coefficient by 10 μV/K or more up to 10¹⁸ per cm³ at 300 K, up to 10¹⁹ at 600 K and up to 10¹⁹ at 900 K, and the second set's often at heavier doping and lower temperature too. Those values, of which some even have their sign reversed, hang on the gap, and on giving electrons and holes the same relaxation time. r²SCAN usually makes a gap too narrow. HSE06 gives these bands a gap of 0.36 eV.", "The bands have a gap of 0.10 eV, against a gap of 0.26 eV without spin–orbit coupling. A narrow gap or an overlap can change much with the method, and these results with it.", "Within 0.3 eV of their top, the valence bands have maxima at Γ (one valley) and at Γ (one valley, 0.07 eV lower).", "The highest power factor is sought among the dopings of 10¹⁷ to 10²¹ per cm³ that give the coefficient the carriers' own sign, and leave the Fermi level within 0.5 eV of the gap. At 300 and 600 K its coefficient is under 100 μV/K in size, so the carriers' own conduction of heat would leave a poor thermoelectric.", "The remaining notes are on the crystal's structure and ground state.", "In r²SCAN+rVV10, a gap as narrow as this crystal's is often half the real one, or less."]}, "run_times": {"this_property": ["r²SCAN single point, 2 runs (8 atoms): 6 s (32 k-points) and 11 s (147 k-points) on 4 vCPUs (Intel Xeon).", "r²SCAN single point with band energies, 4 runs (8 atoms, 5×5×5 k-mesh): from 11 s (bands at 10 k-points) to 27 s (bands at 61 k-points) on 4 vCPUs (Intel Xeon), summing to 64 s.", "r²SCAN+SOC single point with band energies, 2 runs (8 atoms, 75 k-points): 19 s (bands at 8 k-points) and 28 s (bands at 20 k-points) on 4 vCPUs.", "r²SCAN+SOC single point with band energies, 2 runs (8 atoms, 75 k-points): 4 s (bands at 60 k-points) and 4 s (bands at 62 k-points) on one H100 GPU.", "BoltzTraP2, band interpolation and Boltzmann transport (8 atoms, 12 bands, 122 irreducible k-points): 8 s on 4 vCPUs (Intel Xeon).", "BoltzTraP2, band interpolation and search for valleys (8 atoms, 12 bands, 122 irreducible k-points): 8 s on 4 vCPUs (Intel Xeon).", "Together these used 9.6 vCPU-minutes and 7 s of an H100."]}}